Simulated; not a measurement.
{"material": "amorphous SiO₂/largely crystalline HfO₂ with an oxide layer of 50% Ga and 50% Ti", "family": "dipole layers between amorphous silica and largely crystalline hafnia", "design": {"dopant": "Ga", "codopant": "Ti", "share": 50}, "added_cations_1e14_per_cm2": {"Ga": 3.63, "Ti": 3.63}, "method": "Learned potentials made this structure. NEP89 quenched the two films, and PET-MAD relaxed them, and then, with every mass set to 25 u, melted the middle of the stack at 5000 K, held it at 3200 K for 4.5 ps, cooled it to 1400 K in 9 ps and then to 100 K, and relaxed it. r²SCAN at 500 eV (PAW, Γ point, dipole correction) then relaxed it for up to 12 steps, towards 0.12 eV/Å. Atoms tagged 0 stayed where the potentials put them, and those tagged 2 moved as one body. The undoped stacks' and crystalline oxides' values were calculated beforehand in the DFT code, with the same PAW files. A threshold shift is the vacuum step of a blank, which is the same stack with a layer of HfO₂, less this stack's.", "check_against_measurements": "This method missed its check: for six elements, differences between mean shifts were 0.32 V off, where 0.25 was allowed and predicting no change gives 0.44. That supports a large change's direction, and not its size. The other quantities are unchecked. No measured shift was compared for Ga. Measured with Ti alone, in other stacks: about +0.25 V for 1 nm of its oxide (Maeng et al., Applied Physics Letters 96, 082905, 2010).", "limits": "There is no silicon channel, gate metal or fixed charge, and the layer was put at the interface by hand. The potentials have no explicit long-range electrostatics. PET-MAD's energies favour large dipoles more than r²SCAN's do, so it probably exaggerates differences between layers. The slab's free faces can set its gap. The melt's height is fixed by an assumed volume for each oxide, which the added thickness mostly repeats.", "note": "This is one small glass. Its step scatters from glass to glass by 0.6 to 1.2 V, depending on the layer, so only the mean of many is a prediction. A state's shares are as the DFT code divides it among the atoms, and another division would give other shares.", "zero_of_the_shifts": "The blank only adds HfO₂ to HfO₂, which should shift nothing, yet its vacuum step lies 0.26 ± 0.05 V from that of the stack with no layer, for an unknown cause. So the zero of these shifts is unsure by about that much, and those from the blank were mostly more negative than the measured ones.", "threshold_shift_of_all_cells_V": {"mean": 0.102, "standard_error": 0.063, "cells": 127, "mean_from_the_stack_with_no_layer": 0.364}, "r2SCAN": {"vacuum_step_hafnia_less_silica_eV": -1.772, "slab_gap_eV": 3.22, "highest_filled_state_shares": {"Si": 0.0, "O": 0.95, "Hf": 0.05, "Ga": 0.0, "Ti": 0.0}, "lowest_empty_state_shares": {"Si": 0.01, "O": 0.19, "Hf": 0.02, "Ga": 0.0, "Ti": 0.78}, "threshold_shift_V": 0.38, "largest_force_left_eV_per_angstrom": 0.096, "dopants": {"Ga": {"effective_coordination_number": 3.94, "oxygen_bond_angstrom": 1.841, "share_of_its_oxygens_on_Si": 0.38, "share_of_its_oxygens_on_Hf": 0.69}, "Ti": {"effective_coordination_number": 4.05, "oxygen_bond_angstrom": 1.851, "share_of_its_oxygens_on_Si": 0.38, "share_of_its_oxygens_on_Hf": 0.62}}, "Si_O_Si_bridges": 42, "oxygens_on_one_Si": 12, "O_O_bonds": 0}, "structure_from_the_learned_potentials": {"cell_angstrom": [10.5, 10.5, 29.0], "elements": "Si O O O O O O O O O Si Si O Si O O O O O Si O O Si Si Si O O Si O O O O O Si Si Si Si O O O Si O Si O O Si O Si O O O O O O O Si Si O O Si O Si Si O O Si O O O O O Si Hf Hf O Hf Hf O O O Hf O Hf O O O O O O O O O O O Hf Hf O O O O O O O O O O O Hf O O O Hf O Hf Hf O Hf O O Hf O Hf Hf O O Hf O O Hf O O Hf Hf O Hf O O O Hf O Hf O O Hf O O O O Ga O Ga O Ti Ti O O O Ga O O O Ti O O Ti Ga", "tags": "0100100000001111101000011001101000111101010101101010101100100110000111101112121222122222222111221122211212211212121112121222111221112121111212211111111111111111111111", "positions_angstrom": [[1.001, 0.464, 6.371], [0.676, 9.508, 10.444], [0.733, 9.462, 5.744], [10.414, 1.648, 6.029], [2.802, 8.928, 12.001], [9.079, 9.995, 8.708], [3.467, 5.588, 7.583], [7.79, 6.24, 5.382], [2.524, 7.428, 5.758], [0.857, 7.606, 7.695], [3.625, 1.691, 6.834], [9.263, 5.832, 5.965], [0.938, 7.936, 15.298], [4.301, 9.575, 11.8], [5.968, 2.494, 12.418], [5.566, 4.555, 10.884], [7.248, 6.573, 11.7], [1.061, 4.887, 7.932], [5.912, 10.089, 15.214], [0.24, 6.236, 8.325], [2.949, 3.075, 7.321], [9.174, 3.035, 8.062], [0.988, 7.881, 6.093], [6.633, 5.688, 10.485], [2.46, 4.234, 11.199], [4.939, 6.402, 5.434], [7.831, 2.153, 6.004], [0.534, 1.938, 11.471], [0.179, 6.374, 9.93], [4.55, 7.909, 7.515], [4.88, 2.053, 10.071], [6.599, 3.22, 8.062], [0.977, 0.293, 7.976], [2.572, 4.368, 8.195], [5.024, 3.094, 11.295], [0.046, 10.478, 9.282], [0.535, 6.273, 11.505], [7.524, 9.032, 10.574], [10.41, 6.859, 5.373], [5.509, 8.567, 12.249], [3.802, 6.824, 6.55], [7.859, 2.423, 10.358], [9.294, 2.764, 6.438], [7.819, 4.904, 9.679], [5.089, 1.95, 6.166], [7.056, 8.191, 11.895], [3.016, 4.242, 9.703], [7.906, 3.385, 9.039], [9.813, 2.283, 12.492], [3.947, 0.714, 8.068], [4.41, 0.464, 12.574], [9.305, 6.053, 7.589], [10.425, 1.368, 10.105], [6.349, 5.993, 7.544], [2.068, 5.716, 11.693], [9.056, 6.256, 16.608], [7.565, 9.588, 9.038], [6.233, 4.165, 5.608], [0.433, 7.723, 12.23], [6.339, 5.727, 5.938], [6.504, 0.295, 8.813], [4.974, 0.625, 9.306], [1.203, 9.217, 11.984], [2.498, 0.951, 5.923], [7.126, 8.416, 8.019], [6.422, 2.822, 6.475], [9.533, 4.225, 5.713], [9.987, 5.433, 12.352], [5.756, 6.876, 9.765], [5.684, 3.756, 15.268], [4.504, 9.873, 10.208], [5.906, 7.376, 8.25], [3.884, 3.528, 16.016], [1.923, 0.145, 19.143], [0.564, 9.327, 19.802], [8.81, 6.993, 23.199], [5.116, 8.411, 19.421], [1.807, 8.247, 21.614], [3.727, 4.147, 19.917], [1.81, 0.272, 21.809], [3.559, 9.659, 22.098], [5.309, 8.247, 21.616], [5.033, 2.622, 19.227], [0.063, 5.843, 23.622], [3.559, 3.036, 23.569], [8.81, 5.52, 21.812], [0.06, 8.283, 23.571], [5.308, 2.996, 21.613], [7.056, 3.035, 23.568], [7.059, 8.285, 23.574], [3.561, 0.596, 23.623], [4.561, 1.893, 17.161], [0.031, 5.668, 16.885], [10.293, 6.733, 19.999], [3.56, 4.408, 22.098], [0.06, 9.658, 22.1], [9.247, 9.539, 15.235], [5.006, 9.646, 17.901], [0.06, 3.034, 23.567], [7.059, 0.596, 23.627], [1.81, 2.998, 21.613], [9.215, 2.953, 17.534], [8.51, 7.224, 17.792], [3.56, 5.845, 23.625], [8.984, 6.799, 15.081], [8.809, 8.247, 21.616], [5.312, 0.271, 21.808], [8.434, 7.158, 19.796], [7.059, 8.765, 19.942], [5.308, 5.522, 21.809], [10.36, 3.999, 20.009], [7.059, 9.658, 22.102], [9.923, 3.818, 15.072], [1.811, 6.992, 23.196], [3.68, 5.747, 18.408], [0.309, 1.284, 15.832], [7.59, 3.438, 15.394], [8.809, 0.271, 21.813], [3.431, 9.555, 20.019], [5.31, 1.743, 23.196], [7.375, 5.403, 19.746], [8.809, 1.743, 23.198], [5.309, 6.993, 23.198], [7.058, 5.846, 23.622], [1.867, 3.158, 17.345], [1.578, 7.411, 19.715], [5.183, 4.249, 17.928], [0.06, 0.595, 23.623], [1.811, 1.744, 23.196], [0.397, 1.584, 19.319], [1.795, 5.36, 18.996], [1.74, 3.378, 19.417], [7.058, 4.408, 22.098], [2.36, 7.52, 17.823], [0.061, 4.408, 22.097], [1.08, 3.429, 11.184], [7.014, 2.34, 19.405], [7.915, 3.678, 13.433], [9.083, 2.55, 19.478], [1.812, 5.522, 21.806], [1.096, 9.995, 15.458], [3.556, 8.286, 23.568], [8.809, 2.997, 21.614], [4.334, 0.059, 16.38], [3.668, 6.964, 19.985], [5.462, 6.872, 18.094], [7.816, 5.106, 16.67], [3.575, 3.398, 12.012], [1.555, 6.602, 16.437], [0.521, 9.736, 13.398], [6.638, 5.46, 18.065], [3.184, 1.738, 19.498], [9.656, 8.181, 14.09], [7.719, 2.174, 12.188], [7.685, 0.564, 12.934], [3.077, 5.421, 16.344], [2.91, 10.426, 14.778], [9.753, 3.973, 13.284], [8.075, 8.517, 13.137], [7.757, 1.507, 15.535], [1.703, 1.029, 12.099], [7.583, 10.448, 14.664], [2.236, 10.271, 17.218], [2.968, 2.64, 14.584], [0.214, 2.91, 16.478], [3.037, 1.264, 13.404]]}, "structure_after_r2SCAN": {"cell_angstrom": [10.5, 10.5, 29.0], "elements": "Si O O O O O O O O O Si Si O Si O O O O O Si O O Si Si Si O O Si O O O O O Si Si Si Si O O O Si O Si O O Si O Si O O O O O O O Si Si O O Si O Si Si O O Si O O O O O Si Hf Hf O Hf Hf O O O Hf O Hf O O O O O O O O O O O Hf Hf O O O O O O O O O O O Hf O O O Hf O Hf Hf O Hf O O Hf O Hf Hf O O Hf O O Hf O O Hf Hf O Hf O O O Hf O Hf O O Hf O O O O Ga O Ga O Ti Ti O O O Ga O O O Ti O O Ti Ga", "tags": "0100100000001111101000011001101000111101010101101010101100100110000111101112121222122222222111221122211212211212121112121222111221112121111212211111111111111111111111", "positions_angstrom": [[1.001, 0.464, 6.371], [0.667, 9.497, 10.419], [0.733, 9.462, 5.744], [10.414, 1.648, 6.029], [2.781, 8.9, 11.97], [9.079, 9.995, 8.708], [3.467, 5.588, 7.583], [7.79, 6.24, 5.382], [2.524, 7.428, 5.758], [0.857, 7.606, 7.695], [3.625, 1.691, 6.834], [9.263, 5.832, 5.965], [0.88, 7.879, 15.242], [4.287, 9.534, 11.773], [5.942, 2.465, 12.433], [5.569, 4.531, 10.876], [7.244, 6.553, 11.684], [1.061, 4.887, 7.932], [5.872, 10.038, 15.196], [0.24, 6.236, 8.325], [2.949, 3.075, 7.321], [9.174, 3.035, 8.062], [0.988, 7.881, 6.093], [6.626, 5.671, 10.473], [2.447, 4.22, 11.205], [4.939, 6.402, 5.434], [7.831, 2.153, 6.004], [0.516, 1.923, 11.472], [0.164, 6.361, 9.929], [4.55, 7.909, 7.515], [4.866, 2.032, 10.083], [6.599, 3.22, 8.062], [0.977, 0.293, 7.976], [2.572, 4.368, 8.195], [5.015, 3.078, 11.3], [0.041, 10.48, 9.273], [0.523, 6.257, 11.501], [7.515, 9.022, 10.568], [10.41, 6.859, 5.373], [5.48, 8.513, 12.223], [3.802, 6.824, 6.55], [7.852, 2.422, 10.356], [9.294, 2.764, 6.438], [7.824, 4.904, 9.671], [5.089, 1.95, 6.166], [7.031, 8.166, 11.871], [2.993, 4.221, 9.707], [7.906, 3.385, 9.039], [9.791, 2.243, 12.497], [3.947, 0.714, 8.068], [4.408, 0.41, 12.569], [9.305, 6.053, 7.589], [10.417, 1.368, 10.096], [6.349, 5.993, 7.544], [2.056, 5.704, 11.694], [8.98, 6.243, 16.563], [7.565, 9.588, 9.038], [6.233, 4.165, 5.608], [0.416, 7.713, 12.206], [6.339, 5.727, 5.938], [6.504, 0.295, 8.813], [4.972, 0.613, 9.304], [1.184, 9.201, 11.956], [2.498, 0.951, 5.923], [7.126, 8.416, 8.019], [6.422, 2.822, 6.475], [9.533, 4.225, 5.713], [9.98, 5.437, 12.373], [5.744, 6.861, 9.759], [5.678, 3.71, 15.299], [4.504, 9.848, 10.189], [5.906, 7.376, 8.25], [3.86, 3.479, 15.982], [1.783, 0.006, 19.094], [0.412, 9.186, 19.753], [8.655, 6.833, 23.162], [4.971, 8.3, 19.38], [1.652, 8.088, 21.578], [3.583, 4.009, 19.876], [1.655, 0.113, 21.772], [3.404, 9.5, 22.061], [5.154, 8.088, 21.58], [4.891, 2.494, 19.184], [-0.093, 5.684, 23.585], [3.404, 2.877, 23.533], [8.654, 5.361, 21.776], [-0.096, 8.123, 23.534], [5.153, 2.837, 21.576], [6.9, 2.876, 23.532], [6.904, 8.126, 23.537], [3.406, 0.437, 23.586], [4.466, 1.811, 17.12], [-0.055, 5.64, 16.85], [10.146, 6.581, 20.015], [3.405, 4.248, 22.061], [-0.096, 9.498, 22.064], [9.21, 9.497, 15.193], [4.874, 9.563, 17.873], [-0.095, 2.875, 23.53], [6.903, 0.436, 23.591], [1.655, 2.838, 21.576], [9.077, 2.868, 17.466], [8.477, 7.266, 17.714], [3.405, 5.686, 23.588], [8.914, 6.752, 15.023], [8.654, 8.088, 21.58], [5.156, 0.112, 21.772], [8.329, 7.117, 19.703], [6.9, 8.692, 19.914], [5.153, 5.362, 21.773], [10.219, 3.854, 19.967], [6.904, 9.499, 22.066], [9.878, 3.785, 15.046], [1.656, 6.833, 23.16], [3.55, 5.632, 18.394], [0.247, 1.243, 15.756], [7.589, 3.401, 15.361], [8.653, 0.112, 21.777], [3.275, 9.417, 19.983], [5.155, 1.584, 23.16], [7.277, 5.384, 19.651], [8.654, 1.584, 23.161], [5.154, 6.834, 23.162], [6.903, 5.687, 23.586], [1.769, 3.071, 17.322], [1.427, 7.26, 19.685], [5.074, 4.153, 17.916], [-0.095, 0.436, 23.587], [1.656, 1.585, 23.159], [0.253, 1.452, 19.231], [1.666, 5.236, 18.971], [1.607, 3.249, 19.376], [6.903, 4.249, 22.061], [2.244, 7.42, 17.812], [-0.095, 4.249, 22.06], [1.058, 3.423, 11.218], [6.876, 2.266, 19.375], [7.884, 3.666, 13.398], [8.952, 2.43, 19.41], [1.657, 5.363, 21.77], [1.03, 9.949, 15.412], [3.4, 8.127, 23.531], [8.654, 2.838, 21.578], [4.272, -0.014, 16.333], [3.53, 6.84, 19.96], [5.327, 6.78, 18.05], [7.748, 5.09, 16.643], [3.567, 3.393, 12.012], [1.482, 6.539, 16.382], [0.484, 9.728, 13.355], [6.51, 5.375, 17.994], [3.043, 1.599, 19.452], [9.613, 8.134, 14.052], [7.692, 2.14, 12.182], [7.638, 0.5, 12.874], [2.989, 5.339, 16.316], [2.854, 10.361, 14.737], [9.72, 3.949, 13.252], [8.035, 8.493, 13.12], [7.719, 1.466, 15.457], [1.694, 1.007, 12.068], [7.537, 10.398, 14.611], [2.132, 10.175, 17.171], [2.984, 2.568, 14.555], [0.126, 2.842, 16.451], [3.019, 1.198, 13.374]]}, "run_times": ["melt and quench of 2 cells with the learned potential PET-MAD, 64 runs (166 atoms): 3,446 to 5,649 s each on 4 vCPUs (AMD EPYC).", "r²SCAN relaxation, 128 runs (166 atoms): 92 to 744 s each on 16 vCPUs (AMD EPYC, Intel Xeon).", "HSE06 single point, 4 runs (166 atoms): 446 to 1,304 s each on 16 vCPUs (AMD EPYC, Intel Xeon)."]}